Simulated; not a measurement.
{"formula": "BiMgO(PO4)", "space_group": "P2_1/c", "property": "dielectric response", "method": {"name": "r²SCAN perturbation theory, at 0 K", "program": "dft", "known_error": "In our tests of r²SCAN on salts of Pb or Bi, without spin–orbit coupling, the static permittivity was typically 17% from the measured one and up to 68% (12 crystals), and no electronic permittivity under 10 was compared with a measurement."}, "notes": ["The indices and the reflectance, at normal incidence, hold well below the gap and above the vibrations, and the polarisability is by Clausius and Mossotti's relation. A single permittivity is a mean over directions, and the single index and the reflectance follow from the mean electronic permittivity. The principal indices are listed lowest first, and the birefringence is their spread.", "Tensors have x along a and y in the plane of a and b, and a Born tensor is that of the atom at its site's listed position, with a row for each direction of the field. An element's sites are numbered in the structure's order.", "The listed frequencies are harmonic, at Γ and transverse, with each degenerate set given once. Stability away from Γ wasn't calculated.", "The remaining notes are on the crystal's structure and ground state.", "With spin–orbit coupling a gap in r²SCAN is usually too narrow, so it needn't be nearer the real one than the gap without."], "values": {"static_permittivity": 13.1, "electronic_permittivity": 3.49, "ionic_permittivity": 9.63, "refractive_index": 1.87, "principal_refractive_indices": [1.811, 1.879, 1.916], "birefringence": 0.104, "reflectance_below_the_gap": 0.092, "electronic_polarisability_Å3_per_formula_unit": 11.0, "static_permittivity_tensor": [[11.1, 0, -1.8], [0, 17.3, 0], [-1.8, 0, 10.9]], "electronic_permittivity_tensor": [[3.35, 0, -0.11], [0, 3.67, 0], [-0.11, 0, 3.46]], "born_charges_e": [{"site": "Bi", "mean": 3.98, "tensor": [[3.6, -0.35, -0.39], [-0.74, 4.56, -0.04], [-0.26, -0.22, 3.79]]}, {"site": "Mg", "mean": 2.27, "tensor": [[2.65, 0.16, 0.19], [0.08, 2.05, 0.01], [0.12, -0.05, 2.12]]}, {"site": "P", "mean": 3.6, "tensor": [[2.65, -0.11, -0.45], [-0.68, 4.21, 0.17], [-0.63, -0.25, 3.94]]}, {"site": "O1", "mean": -1.81, "tensor": [[-1.77, 0.07, -0.32], [-0.17, -2.08, -0.29], [-0.27, -0.17, -1.59]]}, {"site": "O2", "mean": -2.01, "tensor": [[-2.1, 0.09, 0.38], [-0.08, -1.74, -0.71], [0.26, -0.73, -2.19]]}, {"site": "O3", "mean": -2.05, "tensor": [[-2.07, -0.05, 0.43], [-0.02, -1.65, 0.74], [0.61, 0.73, -2.43]]}, {"site": "O4", "mean": -2.02, "tensor": [[-1.59, 0.24, 0.51], [0.35, -2.33, -0.93], [0.53, -1.1, -2.14]]}, {"site": "O5", "mean": -1.96, "tensor": [[-1.38, 0.08, -0.36], [-0.07, -3.01, -0.04], [-0.35, -0.07, -1.48]]}], "infrared_active_frequencies_cm-1": [50, 67, 103, 114, 132, 137, 137, 140, 164, 181, 199, 203, 224, 238, 256, 286, 292, 293, 305, 340, 354, 373, 377, 395, 406, 436, 444, 461, 472, 520, 527, 542, 559, 572, 578, 587, 616, 965, 974, 1011, 1019, 1033, 1044, 1058, 1069], "permittivity_that_each_adds": [0.2, 0.37, 0.09, 0.4, 1.36, 0.13, 2.17, 1.29, 0.11, 0.04, 0.01, 0.09, 0.01, 0.08, 0.02, 0.06, 0.09, 0.4, 0.35, 0.1, 0.13, 0.1, 0.41, 0.32, 0.01, 0.0, 0.06, 0.04, 0.24, 0.08, 0.2, 0.02, 0.08, 0.06, 0.0, 0.05, 0.03, 0.01, 0.0, 0.05, 0.07, 0.12, 0.11, 0.06, 0.02], "other_optical_frequencies_cm-1": [75, 77, 87, 88, 104, 137, 140, 141, 154, 156, 160, 182, 199, 220, 221, 225, 239, 274, 289, 299, 311, 326, 351, 352, 353, 366, 413, 426, 442, 459, 471, 475, 539, 552, 570, 571, 591, 605, 607, 616, 970, 970, 1002, 1011, 1022, 1034, 1043, 1122], "highest_polar_longitudinal_frequency_cm-1": 1130}, "structure": {"cell": {"a": 5.245, "b": 11.228, "c": 7.515, "beta": 113.67}, "sites": [["Bi", "4e", 0.0754, 0.0977, 0.1897], ["Mg", "4e", 0.4426, 0.084, 0.8141], ["P", "4e", 0.199, 0.6515, 0.9781], ["O", "4e", 0.1185, 0.1711, 0.6142], ["O", "4e", 0.2389, 0.025, 0.9846], ["O", "4e", 0.28, 0.5793, 0.1669], ["O", "4e", 0.2958, 0.5827, 0.838], ["O", "4e", 0.3304, 0.7233, 0.5178]], "relaxed_in": "r²SCAN", "starting_structure": "a guess, made by putting other elements into another crystal's structure, and relaxing or resizing it with learned potentials"}, "ground_state": {"method": "r²SCAN", "program": "dft", "energy_above_hull_meV_per_atom": 0, "magnetic_order": "none"}, "notes_on_the_results": {"notes": ["Of the 9.63 that the ions add to the mean permittivity, 2.17 comes from the vibration at 137 cm⁻¹ (kinetic energy 53% O, 24% Bi and 14% P), 1.36 from that at 132 cm⁻¹ (44% Bi, 35% O, 11% P and 10% Mg) and 1.29 from that at 140 cm⁻¹ (45% O, 30% Bi and 21% P). The lowest vibration that adds 0.1 or more is at 50 cm⁻¹ (77% Bi and 13% O), and adds 0.20. The polar vibrations' mean frequency, weighted by what each adds and taken over inverse squares, is 139 cm⁻¹.", "The lowest optical vibration's kinetic energy is 77% Bi and 13% O, and the highest one's 58% O and 42% P.", "The structure's symmetry forbids piezoelectricity.", "The remaining notes are on the crystal's structure and ground state.", "Without spin–orbit coupling, a wide gap in r²SCAN of an oxide of Bi is typically within about 10% of the measured edge of absorption."]}, "run_times": {"this_property": ["r²SCAN DFPT Γ-point phonons, permittivity and Born charges with their ground state (32 atoms, 24 k-points, further k-points of its own for the field's response): 61 s on 16 vCPUs (AMD EPYC)."]}}